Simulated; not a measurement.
{"formula": "MnCo2", "space_group": "C2/m", "property": "plasma frequency and Fermi velocity", "method": {"name": "r²SCAN", "program": "The DFT code and BoltzTraP2 26.3.1", "known_error": "In our tests on 28 metals, its plasma frequencies missed the measured ones by 13% in the median and were mostly too high, most of all in the magnets Fe and FeSn, at 1.7 and 2.6 times the measured."}, "notes": ["BoltzTraP2 interpolated the bands from 826 irreducible k-points. The sums over the Fermi surface are at 300 K, without spin–orbit coupling. The plasma frequency is Drude's, unscreened. All electrons are taken to have one mean free path λ, which isn't calculated. Correlations that make electrons heavier are left out.", "These are the figures of the magnetic order that is given, and can change much with that order.", "The remaining notes are on the crystal's structure and ground state.", "r²SCAN puts the magnetic metals Cr, Fe and Co too low in energy beside many of their compounds, so one that has been made can seem unstable, most of all where that element is among its competing phases.", "r²SCAN can give a metal moments that are too large, or that the real one lacks, and can choose the wrong order.", "r²SCAN's large moments on Mn made several metals' volumes over 5% too large in our tests."], "caution": "The crystal's structure or ground state is in some doubt; see the notes after the results.", "structure": {"cell": {"a": 9.079, "b": 2.865, "c": 5.776, "beta": 108.89}, "sites": [["Mn", "4i", 0.1596, 0, 0.0902], ["Co", "4i", 0.1656, 0, 0.5754], ["Co", "4i", 0.4943, 0, 0.2622]], "relaxed_in": "r²SCAN", "starting_structure": "a calculated one from the Alexandria database"}, "values": {"plasma_frequency_eV": 5.26, "rms_fermi_velocity_1e5_m_per_s": 4.86, "resistivity_times_mean_free_path_1e-16_ohm_m2": 11.3, "lowest_plasma_frequency_eV": 5.01, "highest_plasma_frequency_eV": 5.57, "resistivity_times_mean_free_path_along_best_axis_1e-16_ohm_m2": 10.5, "resistivity_times_mean_free_path_along_worst_axis_1e-16_ohm_m2": 12.4, "spin_polarisation_of_current_percent": 72}, "ground_state": {"method": "r²SCAN", "program": "dft", "energy_above_hull_meV_per_atom": 67, "magnetic_order": "ferromagnetic"}, "notes_on_the_results": {"notes": ["The plasma frequency is 5.57 eV at 7° from [101], 5.19 at 20° from [10−1] and 5.01 along b, with a root mean square of 5.26.", "The resistivity times λ is 10.5 × 10⁻¹⁶ Ω m² at 23° from the normal to the ab plane, 11.0 along b and 12.4 at 3° from [10−1], with a harmonic mean of 11.3.", "The mean plasma frequency is 4.88 eV for the majority spin and 1.96 eV for the minority spin, which add in squares. In these sums the two spins have 0.15 and 0.38 states per eV and atom, with root-mean-square velocities of 8.55 and 2.13 × 10⁵ m/s. With one relaxation time, the current's spin polarisation is 72%, in favour of the majority spin.", "The remaining notes are on the crystal's structure and ground state.", "The crystal lies 67 meV per atom above another structure of this formula, one from our own calculations in space group Cmmm."]}, "run_times": {"this_property": ["r²SCAN single point with band energies, 4 runs (6 atoms, 1,152 k-points, spin-polarised): from 13 s (bands at 305 k-points) to 29 s (bands at 413 k-points) on 16 vCPUs, summing to 75 s.", "BoltzTraP2, band interpolation and Boltzmann transport, 2 runs (6 atoms, 11 bands): 16 s (305 irreducible k-points) and 17 s (826 irreducible k-points) on 4 vCPUs (AMD EPYC).", "Together these used 22 vCPU-minutes."]}}